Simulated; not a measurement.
{"formula": "Y2Zr3Si4", "space_group": "P2_1/c", "property": "Bader charges", "method": {"name": "r²SCAN, with Bader's analysis of the density", "program": "our DFT code", "known_error": "In our tests on over 100 crystals, our DFT code's and VASP's mean charges of an element differed by 0.01 e in the median, and by about 0.3 e at most, in perchlorates, where our DFT code's match a calculation with all the electrons."}, "notes": ["Sites are numbered by element in the order of the structure's list, and are given only where an element's atoms differ by 0.05 e or more.", "A Bader charge is not an oxidation state: in a salt it's usually smaller, and in an alloy it also counts how the atoms share the space.", "Our own script averages the atoms' charges, and gives any maximum of the density on a bond between two like atoms of a non-metal or metalloid to those atoms.", "Electrons between the atoms, as in an electride, count as an atom's unless the density has a maximum there."], "structure": {"cell": {"a": 7.324, "b": 7.332, "c": 7.116, "beta": 107.92}, "sites": [["Y", "4e", 0.3068, 0.1729, 0.4246], ["Zr", "2a", 0, 0, 0], ["Zr", "4e", 0.2473, 0.6809, 0.2503], ["Si", "4e", 0.0074, 0.1216, 0.6267], ["Si", "4e", 0.4184, 0.5317, 0.6275]], "relaxed_in": "r²SCAN", "starting_structure": "a calculated one from the Alexandria database"}, "values": {"mean_charges_e": {"Y": 1.58, "Zr": 1.24, "Si": -1.72}, "charges_of_unlike_sites_e": {"Zr1": 1.16, "Zr2": 1.29}, "mean_basin_volumes_Å3": {"Y": 16.1, "Zr": 16.0, "Si": 25.4}}, "ground_state": {"method": "r²SCAN", "program": "our DFT code", "energy_above_hull_meV_per_atom": 0, "magnetic_order": "none"}, "run_times": {"this_property": ["Our DFT code, r²SCAN single point with Bader charges (18 atoms, 240 k-points): 26 s on 16 vCPUs (AMD EPYC)."]}}